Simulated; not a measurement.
{"formula": "MnFeGe", "space_group": "P-3m1", "property": "Raman spectrum", "method": {"name": "harmonic modes at Γ, from force constants by displacements in r²SCAN", "program": "The DFT code, with our own scripts for the modes and their symmetries", "known_error": "In our tests on 8 metals, half of 23 measured Raman lines were met within 2.1%, but three were 13 to 15% off."}, "notes": ["Only a few kinds of bond are examined in naming a mode's motion, so it may also stretch others.", "The lines' areas aren't calculated.", "Scattering by magnons is left out.", "The k-points can move a metal's low modes far: in our tests a denser mesh raised one by half in one metal, and made a large imaginary one real in another.", "The remaining notes are on the crystal's structure and ground state.", "r²SCAN puts the magnetic metals Cr, Fe and Co too low in energy beside many of their compounds, so one that has been made can seem unstable, most of all where that element is among its competing phases.", "r²SCAN can give a metal moments that are too large, or that the real one lacks, and can choose the wrong order.", "r²SCAN's large moments on Mn made several metals' volumes over 5% too large in our tests."], "caution": "Some of these results are doubtful; see the notes after them.", "structure": {"cell": {"a": 4.132, "c": 5.325}, "sites": [["Mn", "1a", 0, 0, 0], ["Mn", "1b", 0, 0, 0.5], ["Fe", "2d", "1/3", "2/3", 0.2014], ["Ge", "2d", "1/3", "2/3", 0.7387]], "relaxed_in": "r²SCAN", "starting_structure": "a calculated one from the Open Quantum Materials Database"}, "values": {"lines_allowed_by_symmetry": 4, "strongest_line_cm-1": null, "strongest_line_percent_of_area": null, "strongest_line_efficiency_1e-9_per_cm_per_sr": null, "total_efficiency_1e-9_per_cm_per_sr": null, "lines": [{"frequency_cm-1": 130, "symmetry": "Eg", "kinetic_energy_and_motion": "Ge 58%, Fe 42%"}, {"frequency_cm-1": 160, "symmetry": "A1g", "kinetic_energy_and_motion": "Ge 65%, Fe 35%"}, {"frequency_cm-1": 221, "symmetry": "A1g", "kinetic_energy_and_motion": "Fe 65%, Ge 35%; stretches Fe–Ge"}, {"frequency_cm-1": 277, "symmetry": "Eg", "kinetic_energy_and_motion": "Fe 58%, Ge 42%; stretches Fe–Ge"}], "optical_modes_by_where_symmetry_allows_them": {"Raman": "2A1g + 2Eg", "infrared": "3A2u + 3Eu"}}, "ground_state": {"method": "r²SCAN", "program": "dft", "energy_above_hull_meV_per_atom": 97, "magnetic_order": "ferrimagnetic"}, "notes_on_the_results": {"notes": ["In r²SCAN the crystal has no gap, so any laser would be in resonance.", "Its harmonic spectrum, by frozen waves, leaves it unsettled whether any mode is imaginary. The lowest came out at 5i cm⁻¹ at L.", "The remaining notes are on the crystal's structure and ground state.", "The crystal's relaxation began in space group P6_3/mmc with 6 atoms in the primitive cell, and didn't keep that symmetry.", "The crystal lies 97 meV per atom above another structure of this formula, one built by analogy with a form of MnNiGe, in space group Pnma.", "Against the structure on which the magnetic orders were first compared, the lowest one's relaxation strains the crystal by up to 1.3% and shifts atoms by up to 0.26 Å."]}, "run_times": {"this_property": ["r²SCAN finite-difference Γ-point phonons with their ground state (6 atoms, 1,152 k-points, spin-polarised): 3.6 min on 16 vCPUs (AMD EPYC)."]}}